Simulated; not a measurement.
{"formula": "Cs2Co3S4", "space_group": "P6_3/mmc", "property": "electric field gradients and quadrupole couplings", "method": {"name": "r²SCAN", "program": "dft", "known_error": "In our tests on 74 crystals, none a known magnet or with a U, 83 quadrupole couplings lay typically 10% from the measured ones, but small ones can be far off, and in four salts with nearly degenerate d orbitals Fe's Mössbauer splittings were mostly 1.6 to 3 times too large."}, "notes": ["The gradients are for atoms at rest. Vzz is the tensor's principal value of largest size. A coupling is the size of eQVzz/h, for the isotope's tabulated quadrupole moment Q (Stone, IAEA, INDC(NDS)-0833, 2021). A site's number counts its element's sites in the structure's order.", "The gradients are those of the magnetic state, whose order, uneven filling of the orbitals or slight distortion can give a site a gradient or an asymmetry that the structure's symmetry forbids. Where it makes a site's atoms differ, the largest is given. An NQR line leaves out the hyperfine field of that order, which would split it.", "The remaining notes are on the crystal's structure and ground state.", "r²SCAN can choose the wrong magnetic order, or give one to a crystal that really has none."], "caution": "The crystal's structure or ground state is in some doubt; see the notes after the results.", "structure": {"cell": {"a": 5.736, "c": 15.646}, "sites": [["Cs", "4f", "1/3", "2/3", 0.0875], ["Co", "6h", 0.8336, 0.6672, 0.25], ["S", "4e", 0, 0, 0.1572], ["S", "4f", "1/3", "2/3", 0.6572]], "relaxed_in": "r²SCAN", "starting_structure": "a guess, made by putting other elements into another crystal's structure, and relaxing or resizing it with learned potentials"}, "values": {"sites": {"Cs": {"Vzz_1e21_V_per_m2": 1.91, "asymmetry": 0.0, "isotope": "133Cs", "quadrupole_coupling_size_MHz": 0.159, "highest_NQR_line_MHz": 0.034}, "Co": {"Vzz_1e21_V_per_m2": 7.51, "asymmetry": 0.46, "Vzz_axis": "at right angles to c", "isotope": "59Co", "quadrupole_coupling_size_MHz": 76.3, "highest_NQR_line_MHz": 16.0}, "S1": {"Vzz_1e21_V_per_m2": -3.95, "asymmetry": 0.0, "isotope": "33S", "quadrupole_coupling_size_MHz": 6.63, "highest_NQR_line_MHz": 3.32}, "S2": {"Vzz_1e21_V_per_m2": -3.67, "asymmetry": 0.0, "isotope": "33S", "quadrupole_coupling_size_MHz": 6.16, "highest_NQR_line_MHz": 3.08}}}, "ground_state": {"method": "r²SCAN", "program": "dft", "energy_above_hull_meV_per_atom": 26, "magnetic_order": "antiferromagnetic", "kind_of_order_is_decided_in_this_method": false}, "notes_on_the_results": {"notes": ["By Löwdin's projections, Co's d orbitals hold 7.82 electrons, and dxy + dx²−y² − (dxz + dyz)/2 − dz² is +0.49, with z along the axis of Vzz. These counts move charge from anions to cations, so they compare only between sites with like neighbours, and to about 0.03 electron. A positive imbalance makes Vzz more positive, but uneven p orbitals, which aren't counted, often outweigh it.", "The remaining notes are on the crystal's structure and ground state.", "The crystal lies 26 meV per atom above another structure of this formula, a measured one (COD 1539884) in space group Ibam.", "The magnetic order is undecided, since the lowest states are too close to rank with confidence.", "The gap depends on the order: in r²SCAN and on the same k-points, another state, with a net moment of 3.0 μB per formula unit, has a gap that is 0.06 eV narrower.", "Without a U, the gap in r²SCAN of a compound with moments on an open d shell can be several times too narrow."]}, "run_times": {"this_property": ["r²SCAN single point with electric field gradients (18 atoms, 147 k-points, spin-polarised): 35 s on 16 vCPUs (Intel Xeon).", "r²SCAN single point (18 atoms, 147 k-points, spin-polarised): 79 s on 16 vCPUs (Intel Xeon).", "Together these used 30 vCPU-minutes."]}}